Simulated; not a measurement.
{"formula": "AgCrP2Se6", "space_group": "C2", "property": "phonon spectrum", "method": {"name": "harmonic phonons by finite displacements in r²SCAN+rVV10", "program": "The DFT code for the forces and phonopy 4.13 for the dynamical matrices, with our own scripts for the force constants, their interpolation and the sums", "known_error": "In our tests of r²SCAN on magnetic insulators, mostly with a U, the highest optical frequency at Γ, without any longitudinal shift, was typically 1% from the measured one and at worst 35% (17 crystals), and the entropy, which lacks the spins' part, up to 22% too low (4). Those tests had phonopy's usual interpolation, and not this one, which hasn't been tested against measurement. It's least sure for the softest sound waves, which it can make too stiff or too soft, and so for the displacements, above all in layers, chains or molecules."}, "notes": ["The force constants are from frozen waves at 6 distinct wavevectors, on a superlattice that is at least 12 Å across.", "The LO–TO splitting is from Born charges and ε∞ found by perturbation theory with PBEsol+U, on the crystal as relaxed in PBEsol+U, with a U of 2.8 eV on Cr, so the longitudinal modes and the highest frequency are less sure than the rest.", "The sums over the modes are given whether or not the crystal survives to each temperature, and leave out anharmonicity, thermal expansion and the spins' part.", "An instability between the calculated wavevectors could be missed, as could a weak one to a uniform strain.", "The Debye temperature is that of a Debye spectrum with the same mean frequency, and can lie far from the usual one, which rests on the sound waves.", "Wavevectors q are in the reciprocal axes of the conventional cell. After ≡ comes the shortest equivalent one.", "The remaining notes are on the crystal's structure and ground state.", "Without a U, the gap in r²SCAN+rVV10 of a compound with moments on an open d shell can be several times too narrow.", "r²SCAN+rVV10 can choose the wrong magnetic order, or give one to a crystal that really has none."], "caution": "Some of these results are doubtful; see the notes after them.", "structure": {"cell": {"a": 6.32, "b": 10.955, "c": 7.023, "beta": 106.64}, "sites": [["Ag", "2a", 0, 0, 0], ["Cr", "2a", 0, 0.6656, 0], ["P", "4c", 0.0521, 0.3329, 0.1639], ["Se", "4c", 0.2192, 0.5093, 0.2534], ["Se", "4c", 0.2257, 0.6744, 0.7499], ["Se", "4c", 0.2442, 0.8143, 0.2503]], "relaxed_in": "r²SCAN+rVV10", "starting_structure": "a calculated one from the Materials Project"}, "values": {"has_imaginary_modes": false, "highest_frequency_cm-1": 496, "optical_frequencies_at_gamma_cm-1": [43, 52, 54, 80, 80, 105, 120, 121, 126, 134, 134, 141, 145, 147, 158, 167, 168, 207, 235, 235, 255, 313, 428, 430, 432, 432, 495], "frequencies_at_zone_boundary_cm-1": {"q = (0, 0, 1/2)": [19, 20, 37, 51, 53, 55, 79, 81, 106, 120, 122, 123, 133, 134, 141, 145, 147, 152, 167, 167, 207, 234, 236, 256, 314, 428, 429, 431, 433, 495], "q = (1, 0, 1/2) ≡ (0, 1, 1/2)": [34, 46, 46, 59, 65, 85, 86, 102, 106, 108, 116, 117, 119, 124, 139, 142, 151, 156, 163, 166, 208, 236, 239, 255, 306, 433, 439, 439, 446, 495], "q = (1/2, 1/2, 1/2)": [35, 45, 48, 56, 59, 86, 87, 104, 107, 108, 112, 116, 121, 127, 138, 143, 150, 157, 161, 164, 208, 236, 241, 256, 306, 434, 437, 440, 444, 496], "q = (1, 0, 0) ≡ (0, 1, 0)": [35, 45, 49, 53, 57, 86, 88, 106, 107, 109, 112, 118, 120, 126, 142, 142, 148, 157, 162, 163, 206, 236, 242, 255, 305, 432, 436, 443, 444, 496], "q = (1/2, 1/2, 0)": [36, 45, 48, 55, 58, 87, 90, 106, 107, 109, 112, 117, 120, 125, 140, 142, 149, 157, 163, 165, 206, 234, 242, 256, 305, 431, 436, 441, 448, 494]}, "dispersion_cm-1": {"(ζ, 0, 0)": {"ζ = 0": [0, 0, 0, 43, 54, 55, 80, 80, 105, 121, 122, 126, 134, 134, 141, 147, 147, 158, 167, 168, 207, 235, 237, 255, 313, 430, 431, 432, 434, 495], "ζ = 1/2*": [35, 44, 47, 59, 71, 80, 83, 100, 106, 108, 112, 121, 123, 128, 135, 145, 147, 159, 164, 166, 206, 235, 241, 255, 306, 433, 437, 440, 446, 494], "ζ = 1": [35, 45, 49, 53, 57, 86, 88, 106, 107, 109, 112, 118, 120, 126, 142, 142, 148, 157, 162, 163, 206, 236, 242, 255, 305, 432, 436, 443, 444, 496]}, "(0, ζ, 0)": {"ζ = 0": [0, 0, 0, 43, 52, 57, 80, 80, 105, 121, 121, 127, 133, 134, 141, 145, 148, 158, 167, 168, 207, 235, 237, 255, 313, 428, 432, 432, 436, 495], "ζ = 1/2*": [21, 35, 48, 49, 57, 70, 86, 87, 103, 112, 115, 125, 132, 133, 138, 142, 149, 157, 164, 166, 208, 236, 239, 256, 308, 431, 433, 437, 440, 495], "ζ = 1": [35, 45, 49, 53, 57, 86, 88, 106, 107, 109, 112, 118, 120, 126, 142, 142, 148, 157, 162, 163, 206, 236, 242, 255, 305, 432, 436, 443, 444, 496]}, "(0, 0, ζ)": {"ζ = 0": [0, 0, 0, 45, 52, 54, 80, 80, 105, 121, 121, 126, 134, 134, 141, 145, 147, 158, 167, 168, 207, 235, 235, 255, 313, 428, 430, 432, 432, 495], "ζ = 1/4*": [14, 15, 29, 47, 52, 55, 79, 81, 105, 120, 122, 124, 133, 134, 141, 146, 146, 155, 167, 167, 207, 234, 235, 255, 314, 428, 430, 432, 433, 495], "ζ = 1/2": [19, 20, 37, 51, 53, 55, 79, 81, 106, 120, 122, 123, 133, 134, 141, 145, 147, 152, 167, 167, 207, 234, 236, 256, 314, 428, 429, 431, 433, 495]}}, "density_of_states": {"bin_width_cm-1": 25, "percent_of_modes": [1, 10, 7, 8, 15, 15, 10, 0, 3, 7, 3, 0, 3, 0, 0, 0, 0, 13, 0, 3]}, "mean_frequency_cm-1": 187, "mean_frequency_by_element_cm-1": {"Ag": 56, "Cr": 213, "P": 373, "Se": 142}, "debye_temperature_of_the_mean_frequency_K": 358, "widest_gap_cm-1": 114, "branch_groups": [{"branches": 20, "range_cm-1": [0, 168], "kinetic_energy_percent": {"Se": 76, "Ag": 15}}, {"branches": 1, "range_cm-1": [205, 209], "kinetic_energy_percent": {"Se": 96}}, {"branches": 2, "range_cm-1": [234, 242], "kinetic_energy_percent": {"Cr": 75, "Se": 25}}, {"branches": 1, "range_cm-1": [254, 257], "kinetic_energy_percent": {"Cr": 67, "Se": 29}}, {"branches": 1, "range_cm-1": [305, 314], "kinetic_energy_percent": {"P": 54, "Se": 36, "Cr": 10}}, {"branches": 4, "range_cm-1": [428, 448], "kinetic_energy_percent": {"P": 83, "Se": 16}}, {"branches": 1, "range_cm-1": [494, 496], "kinetic_energy_percent": {"P": 97}}], "zero_point_energy_meV_per_atom": 34.7, "vibrational_free_energy_meV_per_atom": {"50 K": 34, "100 K": 29, "200 K": 8, "298 K": -24, "600 K": -163, "1000 K": -405}, "vibrational_entropy_J_per_K_mol_atoms": {"50 K": 5.4, "100 K": 13.7, "200 K": 26.4, "298 K": 35.1, "600 K": 51.7, "1000 K": 64.3}, "isochoric_heat_capacity_J_per_K_mol_atoms": {"50 K": 8.6, "100 K": 15.4, "200 K": 20.8, "298 K": 22.8, "600 K": 24.3, "1000 K": 24.7}, "isochoric_specific_heat_at_298_K_J_per_g_K": 0.327, "mean_on_site_force_constant_N_per_m": {"Ag": 25, "Cr": 153, "P": 287, "Se": 123}, "rms_displacement_along_one_axis_at_298_K_Å": {"Ag": 0.187, "Cr": 0.098, "P": 0.097, "Se": 0.11}, "rms_displacement_along_one_axis_at_0_K_Å": {"Ag": 0.058, "Cr": 0.044, "P": 0.047, "Se": 0.045}, "rms_displacement_by_axis_at_298_K_Å": {"Ag": {"a": 0.172, "b": 0.166, "c": 0.217}, "Cr": {"a": 0.089, "b": 0.09, "c": 0.111}, "P": {"a": 0.09, "b": 0.09, "c": 0.108}, "Se": {"a": 0.105, "b": 0.105, "c": 0.119}}}, "ground_state": {"method": "r²SCAN+rVV10", "program": "dft", "energy_above_hull_meV_per_atom": 0, "magnetic_order": "ferromagnetic", "kind_of_order_is_decided_in_this_method": false}, "notes_on_the_results": {"notes": ["For the interpolation, each force constant, apart from the dipoles' part, which is summed by Ewald's method, is shared among its pair's periodic images, with weights that fall as the seventh power of their distance, and the shares are then adjusted to meet Born and Huang's conditions of rotational invariance and zero stress. That leaves the modes at the superlattice's own wavevectors as they were calculated.", "The optical frequencies at Γ are without the shift of the longitudinal modes, which takes none above the highest.", "The zone's boundary is listed only where a wave doubles the cell. The softest mode there has 64% of its kinetic energy on Se and 21% on Ag, and moves the atoms mostly along b. Ag moves furthest.", "The displacements are rough, since they rest on long waves that slide layers, chains or molecules past one another.", "The forces are those of its calculated ferromagnetic order at 0 K.", "The dispersion's lines are in the reciprocal axes of the conventional cell, and run from Γ up to the wave that doubles the primitive cell. A point with * is interpolated, which is least sure for the lowest branches, and can make a real mode imaginary, or an imaginary one real. At ζ = 0 the longitudinal modes have their shift for that direction.", "The remaining notes are on the crystal's structure and ground state.", "The magnetic order is undecided, since the lowest states are too close to rank with confidence.", "The gap depends on the order: in r²SCAN+rVV10 and on the same k-points, another state, with opposed spins and no net moment, has a gap that is 0.11 eV wider."]}, "run_times": {"this_property": ["r²SCAN+rVV10 single point, 143 runs (spin-polarised): from 31 s (10 atoms, 240 k-points) to 2.1 min (20 atoms, 120 k-points) on 16 vCPUs (AMD EPYC), summing to 3.3 h.", "PBEsol+U single point, 2 runs (10 atoms, spin-polarised): 17 s (45 k-points) and 47 s (192 k-points) on 4 vCPUs (AMD EPYC).", "PBEsol+U relaxation, 2 runs (10 atoms, spin-polarised): 20 s (180 k-points, 2 steps) and 25 s (100 k-points, 8 steps) on 16 vCPUs (AMD EPYC).", "PBEsol+U single point with band energies, 3 runs (10 atoms, 180 k-points, spin-polarised): from 19 s (bands at 27 k-points) to 48 s (bands at 198 k-points) on 16 vCPUs (AMD EPYC), summing to 92 s.", "PBEsol+U DFPT permittivity and Born charges with their ground state (10 atoms, 180 k-points, further k-points of its own for the field's response, spin-polarised): 2.0 min on 16 vCPUs (AMD EPYC).", "phonopy, phonon spectrum and thermal properties from given force constants (10 atoms): 3 s on 4 vCPUs (AMD EPYC).", "phonopy, phonon spectrum and thermal properties from given force constants (10 atoms): 30 s on 1 vCPU (Intel Xeon).", "phonopy, phonon density of states from given force constants (10 atoms): 12 s on 1 vCPU (Intel Xeon).", "phonopy, phonon dispersion from given force constants (10 atoms): 1 s on 1 vCPU (Intel Xeon).", "Together these used 54 vCPU-hours."]}}